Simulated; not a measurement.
{"formula": "Y5GaSe4", "space_group": "I4/m", "property": "relaxed structure and formation energy", "method": {"name": "r²SCAN", "program": "dft", "known_error": "On compounds other than oxides and halides in our tests, it missed measured formation enthalpies by 0.06 eV per atom and volumes by 1.6% on average. Its competing phases and elements may have used one too. Put on one zero, their energies agreed within 0.13 meV per atom in nine of ten, but about one magnetic run in fifty ended in another state."}, "notes": ["A learned potential took the relaxation's first steps, and DFT finished it. No distortion of lower symmetry was looked for, except any that an order of spins or orbitals brings, so the crystal may be unstable against one.", "The hull is built from a list of measured and predicted phases of these elements, in the same method. Most of those were relaxed by a learned potential and then loosely by DFT, which in a few left the potential's cell as it was.", "In our tests the cohesive energies of 22 transition metals missed by 0.4 eV per atom on average, and a compound carries its elements' errors in proportion.", "The states at the Fermi level are averaged over about 0.1 eV.", "A label such as Y1 counts that element's sites, in the structure's order.", "The formation energy is relative to hcp Y (ferromagnetic in r²SCAN, unlike the real metal; the moments lower that metal by about 40 meV per Y atom), α-Ga and trigonal Se.", "Our list of phases has no other structure of this formula, so none was compared."], "values": {"formation_energy_eV_per_atom": -1.832, "energy_above_hull_meV_per_atom": 0, "cohesive_energy_eV_per_atom": 5.19, "band_gap_eV": 0.0, "states_at_fermi_level_per_eV_per_atom": 0.3, "unenhanced_sommerfeld_coefficient_mJ_per_K2_per_mol_of_atoms": 0.72, "density_g_per_cm3": 5.64, "volume_Å3_per_atom": 24.45, "magnetic_order": "none", "dimensions_of_bonding": 3, "is_polar": false, "nearest_neighbours_Å": {"Y–Ga": 2.82, "Y–Se": 2.89}, "neighbours": {"Y1": "2 Ga at 2.89 Å and 4 Se at 2.92 Å", "Y2": "1 Ga at 2.82 Å and 5 Se at 2.89 to 2.96 Å", "Ga": "6 Y (4 at 2.82 and 2 at 2.89 Å) [octahedron]", "Se": "6 Y at 2.89 to 2.96 Å"}, "shortest_distances_of_other_pairs_Å": {"Y–Y": 3.99}, "lowest_mixture_of_other_formulas": [{"formula": "Y6GaSe5", "space_group": "C2/m", "share_of_atoms": 0.8, "formation_energy_eV_per_atom": -1.867, "structure_is_from": "Alexandria"}, {"formula": "Y3GaSe2", "space_group": "Immm", "share_of_atoms": 0.2, "formation_energy_eV_per_atom": -1.655, "structure_is_from": "Alexandria"}], "energy_above_that_mixture_meV_per_atom": -8}, "structure": {"cell": {"a": 9.196, "c": 5.784}, "sites": [["Y", "2a", 0, 0, 0], ["Y", "8h", 0.2087, 0.4029, 0], ["Ga", "2b", 0, 0, 0.5], ["Se", "8h", 0.0971, 0.6974, 0]], "relaxed_in": "r²SCAN", "before_relaxation": {"source": "a calculated one from the Alexandria database", "space_group": "I4/m", "cell": {"a": 9.22, "c": 5.803}, "sites": [["Y", "2a", 0, 0, 0], ["Y", "8h", 0.2071, 0.4026, 0], ["Ga", "2b", 0, 0, 0.5], ["Se", "8h", 0.0976, 0.6979, 0]]}}, "notes_on_the_results": {"notes": ["Through its 4 Se, Y1 shares edges with 4 Y, and corners with 12 Y (Y–Se–Y 88 to 177°). Through its 5 Se, Y2 shares edges with 8 Y, and corners with 9 Y (Y–Se–Y 86 to 179°). That count leaves out Ga.", "The relaxed crystal is itself among the listed phases, one from Alexandria.", "No lower state came from starting with parallel spins."]}, "run_times": {"relaxation_and_ground_state": ["The learned potential PET-MAD, first guess at the structure, which DFT may not use (10 atoms): 10 s on 4 vCPUs (AMD EPYC).", "r²SCAN single point, 5 runs (10 atoms): from 10 s (160 k-points, light settings) to 23 s (360 k-points) on 4 vCPUs (AMD EPYC), summing to 80 s.", "r²SCAN relaxation (10 atoms, 160 k-points, 5 steps): 10 s on 16 vCPUs (AMD EPYC).", "r²SCAN single point with band energies (10 atoms, 180 k-points, bands at 125 k-points): 13 s on 16 vCPUs (AMD EPYC).", "Together these used 12 vCPU-minutes."]}}